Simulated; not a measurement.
{"formula": "NaCuUS3", "space_group": "Cmcm", "property": "Bader charges", "method": {"name": "r²SCAN, with Bader's analysis of the density", "program": "our DFT code", "known_error": "In our tests on over 100 crystals, our DFT code's and VASP's mean charges of an element differed by 0.01 e in the median, and by about 0.3 e at most, in perchlorates, where our DFT code's match a calculation with all the electrons."}, "notes": ["A Bader charge is not an oxidation state: in a salt it's usually smaller, and in an alloy it also counts how the atoms share the space.", "Our own script averages the atoms' charges, and gives any maximum of the density on a bond between two like atoms of a non-metal or metalloid to those atoms.", "The values leave out spin–orbit coupling.", "The remaining notes are on the crystal's structure and ground state.", "A partly filled 5f shell has several states in r²SCAN, and a calculation can end in one that is up to 0.1 eV per atom above the lowest, with another gap and another ranking of the magnetic orders.", "The ground state's moments on uranium are the spins alone, without the orbital moments that spin–orbit coupling brings. The real moments on uranium, and their order, may be quite different, or they may vanish.", "r²SCAN puts the filled 5f levels of uranium too high and the empty ones too low, so the real gap may be much wider than r²SCAN's.", "With spin–orbit coupling a gap in r²SCAN is usually too narrow, so it needn't be nearer the real one than the gap without.", "r²SCAN can choose the wrong magnetic order, or give one to a crystal that really has none."], "caution": "The crystal's structure or ground state is in some doubt; see the notes after the results.", "structure": {"cell": {"a": 3.92, "b": 12.781, "c": 10.392}, "sites": [["Na", "4c", 0, 0.2505, 0.25], ["Cu", "4c", 0, 0.5286, 0.25], ["U", "4a", 0, 0, 0], ["S", "4c", 0, 0.9254, 0.25], ["S", "8f", 0, 0.3656, 0.5733]], "relaxed_in": "r²SCAN", "starting_structure": "a calculated one from the Alexandria database"}, "values": {"mean_charges_e": {"Na": 0.89, "Cu": 0.43, "U": 2.07, "S": -1.13}, "mean_basin_volumes_Å3": {"Na": 10.2, "Cu": 13.1, "U": 19.3, "S": 29.2}}, "ground_state": {"method": "r²SCAN", "program": "our DFT code", "energy_above_hull_meV_per_atom": 0, "magnetic_order": "ferromagnetic", "kind_of_order_is_decided_in_this_method": false}, "notes_on_the_results": {"notes": ["The remaining notes are on the crystal's structure and ground state.", "The magnetic order is undecided, since the lowest states are too close to rank with confidence."]}, "run_times": {"this_property": ["Our DFT code, r²SCAN single point with Bader charges (12 atoms, 640 k-points, spin-polarised): 4.9 min on 16 vCPUs (Intel Xeon)."]}}